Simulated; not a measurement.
{"formula": "LaPt3P", "space_group": "P4mm", "property": "relaxed structure and formation energy", "method": {"name": "r²SCAN", "program": "our DFT code", "known_error": "On compounds other than oxides and halides in our tests, it missed measured formation enthalpies by 0.06 eV per atom and volumes by 1.6% on average. Its competing phases and elements may have used any of our builds. Put on one zero, their energies agreed within 0.13 meV per atom in nine of ten, but about one magnetic run in fifty ended in another state."}, "notes": ["A learned potential took the relaxation's first steps, and DFT finished it. No distortion of lower symmetry was looked for, except any that an order of spins or orbitals brings, so the crystal may be unstable against one.", "The values with spin–orbit coupling rest on a further run, with no atom moved. All the others leave it out. In our tests on six compounds, our DFT code and VASP differed by 0.01 eV per atom on average in the coupling's effect on the formation energy.", "The hull is built from a list of measured and predicted phases of these elements, in the same method. Most of those were relaxed by a learned potential and then loosely by DFT, which in a few left the potential's cell as it was.", "In our tests the cohesive energies of 22 transition metals missed by 0.4 eV per atom on average, and a compound carries its elements' errors in proportion.", "The states at the Fermi level are averaged over about 0.1 eV.", "A label such as Pt1 counts that element's sites, in the structure's order.", "The formation energy is relative to double hcp La, fcc Pt and black P (measured enthalpies usually start from red P or else from white P, which lies higher)."], "values": {"formation_energy_eV_per_atom": -1.13, "energy_above_hull_meV_per_atom": 15, "cohesive_energy_eV_per_atom": 6.0, "band_gap_eV": 0.0, "states_at_fermi_level_per_eV_per_atom": 0.54, "unenhanced_sommerfeld_coefficient_mJ_per_K2_per_mol_of_atoms": 1.28, "density_g_per_cm3": 13.66, "volume_Å3_per_atom": 18.36, "magnetic_order": "none", "formation_energy_with_spin_orbit_eV_per_atom": -1.101, "band_gap_with_spin_orbit_eV": 0.0, "states_at_fermi_level_with_spin_orbit_per_eV_per_atom": 0.57, "dimensions_of_bonding": 3, "is_polar": true, "nearest_neighbours_Å": {"Pt–P": 2.29, "La–Pt": 3.01}, "neighbours": {"La": "12 Pt (4 at 3.01, 4 at 3.38 and 4 at 3.47 Å) and 4 P at 3.24 Å", "Pt1": "1 P at 2.29 Å, 4 Pt at 2.84 Å and 4 La at 3.01 Å", "Pt2": "2 P at 2.39 Å (118° apart), 6 Pt (2 at 2.84 and 4 at 2.89 Å) and 4 La (2 at 3.38 and 2 at 3.47 Å)", "P": "5 Pt (1 at 2.29 and 4 at 2.39 Å) and 4 La at 3.24 Å"}, "lowest_mixture_of_other_formulas": [{"formula": "La2Pt8P", "space_group": "Amm2", "share_of_atoms": 0.55, "formation_energy_eV_per_atom": -1.026, "structure_is_by_analogy": true}, {"formula": "La2Pt4P3", "space_group": "I-4m2", "share_of_atoms": 0.45, "formation_energy_eV_per_atom": -1.27, "structure_is_by_analogy": true}], "energy_above_that_mixture_meV_per_atom": 6}, "measured": ["Measured on LaPt3P (antiperovskite-based tetragonal, P4/nmm): band gap 0 eV (a metal, no gap)."], "structure": {"cell": {"a": 4.091, "c": 5.487}, "sites": [["La", "1a", 0, 0, 0], ["Pt", "1b", 0.5, 0.5, 0.1528], ["Pt", "2c", 0.5, 0, 0.5107], ["P", "1b", 0.5, 0.5, 0.7352]], "relaxed_in": "r²SCAN", "before_relaxation": {"source": "a guess, made by putting other elements into another crystal's structure, and relaxing or resizing it with learned potentials", "space_group": "P4mm", "cell": {"a": 4.13, "c": 5.413}, "sites": [["La", "1a", 0, 0, 0], ["Pt", "1b", 0.5, 0.5, 0.147], ["Pt", "2c", 0.5, 0, 0.509], ["P", "1b", 0.5, 0.5, 0.7251]]}}, "notes_on_the_results": {"notes": ["Through its 4 P, La shares edges with 4 La, and corners with 4 La (La–P–La 127°). That count leaves out Pt.", "The crystal lies 15 meV per atom above another structure of this formula, one from our own calculations in space group P4/nmm. That structure has a formation energy of −1.145 eV per atom and 18.5 Å³ per atom, and is listed with 10 atoms in its primitive cell. On its own mesh of k-points, that structure's gap is zero in r²SCAN.", "The relaxed crystal is itself among the listed phases, one built by analogy with a form of LaPt₃Si.", "No lower state came from starting with parallel or opposed spins."]}, "run_times": {"relaxation_and_ground_state": ["The learned potential PET-MAD, first guess at the structure, which DFT may not use (5 atoms): 11 s on 4 vCPUs (AMD EPYC).", "Our DFT code, r²SCAN single point, 13 runs: from 7 s (5 atoms, 360 k-points, light settings) to 28 s (10 atoms, 180 k-points, spin-polarised, light settings) on 4 vCPUs (AMD EPYC), summing to 3.3 min.", "Our DFT code, r²SCAN relaxation, 2 runs (5 atoms): 16 s (392 k-points, 6 steps) and 18 s (972 k-points, 3 steps) on 4 vCPUs (AMD EPYC).", "Our DFT code, r²SCAN single point with band energies (5 atoms, 490 k-points, bands at 233 k-points): 15 s on 4 vCPUs (AMD EPYC).", "Our DFT code, r²SCAN single point with density of states (5 atoms, 216 k-points, 1,728-point k-mesh for the density of states): 14 s on 4 vCPUs (AMD EPYC).", "Our DFT code, r²SCAN+SOC single point with density of states (5 atoms, 216 k-points, 1,728-point k-mesh for the density of states): 16 s on 16 vCPUs (AMD EPYC).", "Together these used 22 vCPU-minutes."]}}